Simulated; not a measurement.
{"formula": "K2NaCeCl6", "space_group": "P2_1/c", "property": "electric field gradients and quadrupole couplings", "method": {"name": "r²SCAN+U (U = 1 eV on Ce)", "program": "dft", "known_error": "In our tests on 74 crystals, none a known magnet or with a U, 83 quadrupole couplings lay typically 10% from the measured ones, but small ones can be far off, and in four salts with nearly degenerate d orbitals Fe's Mössbauer splittings were mostly 1.6 to 3 times too large."}, "notes": ["The gradients are for atoms at rest. Vzz is the tensor's principal value of largest size. A coupling is the size of eQVzz/h, for the isotope's tabulated quadrupole moment Q (Stone, IAEA, INDC(NDS)-0833, 2021). A site's number counts its element's sites in the structure's order.", "Spin–orbit coupling is left out, which can move the gradients at and beside Ce. In our tests it moved some heavy elements' by next to nothing, and Bi's in Bi₂Se₃ by over half.", "The gradients are those of the magnetic state, whose order, uneven filling of the orbitals or slight distortion can give a site a gradient or an asymmetry that the structure's symmetry forbids. Where it makes a site's atoms differ, the largest is given. An NQR line leaves out the hyperfine field of that order, which would split it.", "The remaining notes are on the crystal's structure and ground state.", "In our tests on UO₂, CeO₂ and CeF₃, the gap in r²SCAN+U was about 1 to 3 eV too narrow (against the measured gaps in Chen and Kaltsoyannis, J. Phys. Chem. C 126, 11426, 2022; Lukens et al., Chemical Science, 2023; and Itoh et al., Journal of Luminescence, 2009).", "r²SCAN+U can choose the wrong magnetic order, or give one to a crystal that really has none."], "caution": "The crystal's structure or ground state is in some doubt; see the notes after the results.", "structure": {"cell": {"a": 7.302, "b": 7.727, "c": 12.677, "beta": 123.94}, "sites": [["K", "4e", 0.2188, 0.0753, 0.7459], ["Na", "2a", 0, 0, 0], ["Ce", "2d", 0.5, 0, 0.5], ["Cl", "4e", 0.1391, 0.1949, 0.4444], ["Cl", "4e", 0.2497, 0.7022, 0.4401], ["Cl", "4e", 0.3641, 0.038, 0.2499]], "relaxed_in": "r²SCAN+U (U = 1 eV on Ce)", "starting_structure": "a calculated one from the Alexandria database"}, "values": {"sites": {"K": {"Vzz_1e21_V_per_m2": -0.81, "asymmetry": 0.73, "isotope": "39K", "quadrupole_coupling_size_MHz": 1.17, "highest_NQR_line_MHz": 0.638}, "Na": {"Vzz_1e21_V_per_m2": 0.11, "asymmetry": 0.71, "isotope": "23Na", "quadrupole_coupling_size_MHz": 0.278, "highest_NQR_line_MHz": 0.15}, "Ce": {"Vzz_1e21_V_per_m2": null}, "Cl1": {"Vzz_1e21_V_per_m2": 2.35, "asymmetry": 0.41, "Vzz_axis": "at 12° to its shortest bond (to Ce)", "isotope": "35Cl", "quadrupole_coupling_size_MHz": 4.64, "highest_NQR_line_MHz": 2.39}, "Cl2": {"Vzz_1e21_V_per_m2": 2.76, "asymmetry": 0.39, "Vzz_axis": "towards a neighbouring Ce", "isotope": "35Cl", "quadrupole_coupling_size_MHz": 5.46, "highest_NQR_line_MHz": 2.8}, "Cl3": {"Vzz_1e21_V_per_m2": 2.45, "asymmetry": 0.58, "Vzz_axis": "towards a neighbouring Ce", "isotope": "35Cl", "quadrupole_coupling_size_MHz": 4.84, "highest_NQR_line_MHz": 2.55}}}, "ground_state": {"method": "r²SCAN+U", "program": "dft", "energy_above_hull_meV_per_atom": 27, "magnetic_order": "ferromagnetic", "kind_of_order_is_decided_in_this_method": false}, "notes_on_the_results": {"notes": ["In 10²¹ V/m², Vzz comes out as −1.44 (asymmetry 0.42) at Ce. That isn't given as a value, since the f shell may be partly filled, and this calculation can't be relied on for which of its orbitals are filled.", "By Löwdin's projections, Cl1's p orbital along the axis of Vzz holds 1.82 electrons, and the two across it 1.90 each on average; Cl2's p orbital along the axis of Vzz holds 1.82 electrons, and the two across it 1.90 each on average; Cl3's p orbital along the axis of Vzz holds 1.82 electrons, and the two across it 1.90 each on average. These counts move charge from anions to cations, so they compare only between sites with like neighbours, and to about 0.03 electron. In our tests an imbalance of under 0.2 electron followed the gradient poorly.", "The remaining notes are on the crystal's structure and ground state.", "The magnetic order is undecided, since the lowest states are too close to rank with confidence. The spins lie 7.3 Å or more apart and hardly couple, so they would be paramagnetic at all but the lowest temperatures.", "The electrons with a U may settle in several states, and this is the lowest that a search found in this cell."]}, "run_times": {"this_property": ["r²SCAN+U single point with electric field gradients (20 atoms, 72 k-points, spin-polarised): 18 s on 16 vCPUs (AMD EPYC).", "r²SCAN+U single point (20 atoms, 72 k-points, spin-polarised): 53 s on 16 vCPUs (Intel Xeon).", "Together these used 19 vCPU-minutes."]}}